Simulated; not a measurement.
{"formula": "TlHgCoCl5", "space_group": "C2/c", "property": "effective masses", "method": {"name": "r²SCAN+U+rVV10 without spin–orbit coupling or phonons, as the bare bands' conductivity masses, averaged over each edge's carriers at 300 K", "program": "The DFT code and BoltzTraP2 26.3.1"}, "notes": ["A carrier's mass is the harmonic mean over directions.", "The distance to the next band is the least at one k-point, among the states within 0.1 eV of the edge.", "The moments are held in their order, which a real crystal may have lost at 300 K. Another order, even of nearly the same energy, can halve or double a heavy mass.", "These masses can depend strongly on the U, and with the same U two codes differed by a quarter in one of our tests. Real carriers in such a crystal may hop as small polarons, which are left out.", "The remaining notes are on the crystal's structure and ground state.", "In our tests on five chlorides and bromides, the gap in r²SCAN with a U was up to 1.5 eV too narrow.", "r²SCAN+U+rVV10 can choose the wrong magnetic order, or give one to a crystal that really has none."], "caution": "Some of these results are doubtful; see the notes after them.", "values": {"electron_mass_mₑ": 2.0, "electron_masses_by_direction_mₑ": {"at 2° from c": 0.99, "along b": 3.2, "at 2° from the normal to the bc plane": 7.6}, "electron_density_of_states_mass_mₑ": 2.9, "effective_density_of_conduction_states_at_300_K_per_cm3": 1.2e+20, "distance_to_the_next_conduction_band_of_its_spin_eV": 0.01, "hole_mass_mₑ": 4.5, "hole_masses_by_direction_mₑ": {"along c": 1.9, "normal to the bc plane": 13, "along b": 17}, "hole_density_of_states_mass_mₑ": 4.8, "effective_density_of_valence_states_at_300_K_per_cm3": 2.6e+20, "distance_to_the_next_valence_band_of_its_spin_eV": 0.01}, "structure": {"cell": {"a": 8.725, "b": 11.951, "c": 8.942, "beta": 111.71}, "sites": [["Tl", "4e", 0, 0.3579, 0.25], ["Hg", "4a", 0, 0, 0], ["Co", "4e", 0, 0.6837, 0.25], ["Cl", "4e", 0, 0.0902, 0.25], ["Cl", "8f", 0.1246, 0.2095, 0.6185], ["Cl", "8f", 0.1774, 0.4237, 0.9517]], "relaxed_in": "r²SCAN+U+rVV10 (U = 2.3 eV on Co)", "starting_structure": "a calculated one from the Alexandria database"}, "ground_state": {"method": "r²SCAN+U+rVV10", "program": "dft", "energy_above_hull_meV_per_atom": 51, "magnetic_order": "antiferromagnetic", "kind_of_order_is_decided_in_this_method": false}, "notes_on_the_results": {"notes": ["The magnetic cell is twice as large as the crystal's primitive cell. That folds the bands, so the next band can be the same one, brought from another wavevector.", "The remaining notes are on the crystal's structure and ground state.", "The magnetic order is undecided, since the lowest states are too close to rank with confidence.", "The gap depends on the order: in r²SCAN+U+rVV10 and on the same k-points, another state, with a net moment of 3.0 μB per formula unit, has a gap that is 0.10 eV narrower."], "on_the_method": {"known_error": "We have no test on magnets or on bands as narrow as its holes', whose masses depend strongly on the functional and the U, and whose real carriers often hop as small polarons."}}, "run_times": {"this_property": ["r²SCAN+U+rVV10 single point with band energies, 8 runs (32 atoms, 48 k-points, spin-polarised): from 77 s (bands at 24 k-points) to 8.0 min (bands at 160 k-points) on 16 vCPUs (Intel Xeon), summing to 39 min.", "BoltzTraP2, band interpolation and Boltzmann transport (32 atoms, 16 bands, 411 irreducible k-points): 4 s on 4 vCPUs (Intel Xeon).", "Together these used 10 vCPU-hours."]}}